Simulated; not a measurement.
{"formula": "ScTi2AuN", "space_group": "P4/mmm", "property": "plasma frequency and Fermi velocity", "method": {"name": "r²SCAN", "program": "The DFT code and BoltzTraP2 26.3.1", "known_error": "In our tests on 28 metals, its plasma frequencies missed the measured ones by 13% in the median and were mostly too high, most of all in the magnets Fe and FeSn, at 1.7 and 2.6 times the measured."}, "notes": ["BoltzTraP2 interpolated the bands from 576 irreducible k-points. The sums over the Fermi surface are at 300 K, without spin–orbit coupling, averaged over magnetic domains. The plasma frequency is Drude's, unscreened. All electrons are taken to have one mean free path λ, which isn't calculated. Correlations that make electrons heavier are left out.", "These are the figures of the magnetic order that is given, and can change much with that order."], "caution": "The crystal's structure or ground state is in some doubt; see the notes after the results.", "values": {"plasma_frequency_eV": 2.36, "rms_fermi_velocity_1e5_m_per_s": 3.44, "resistivity_times_mean_free_path_1e-16_ohm_m2": 32.7, "lowest_plasma_frequency_eV": 1.88, "highest_plasma_frequency_eV": 2.56, "resistivity_times_mean_free_path_along_best_axis_1e-16_ohm_m2": 27.9, "resistivity_times_mean_free_path_along_worst_axis_1e-16_ohm_m2": 49.9}, "structure": {"cell": {"a": 4.127, "c": 4.353}, "sites": [["Sc", "1a", 0, 0, 0], ["Ti", "2e", 0, 0.5, 0.5], ["Au", "1c", 0.5, 0.5, 0], ["N", "1b", 0, 0, 0.5]], "relaxed_in": "r²SCAN", "starting_structure": "a calculated one from the Alexandria database"}, "ground_state": {"method": "r²SCAN", "program": "dft", "energy_above_hull_meV_per_atom": 35, "magnetic_order": "antiferromagnetic", "kind_of_order_is_decided_in_this_method": false}, "notes_on_the_results": {"notes": ["The plasma frequency is 2.56 eV in the ab plane and 1.88 along c, with a root mean square of 2.36. On their own k-mesh, these sums have 0.27 states per eV and atom at the Fermi level.", "The resistivity times λ is 27.9 × 10⁻¹⁶ Ω m² in the ab plane and 49.9 along c, with a harmonic mean of 32.7.", "The remaining notes are on the crystal's structure and ground state.", "The magnetic order is undecided, since the lowest states are too close to rank with confidence. Only some starts reach its moments, and DFT often gives such a metal moments that the real one lacks, so this one's may not be real.", "In its magnetic order, a distortion strains the crystal by up to 0.4%, which is averaged out in the structure that is given."]}, "run_times": {"this_property": ["r²SCAN single point with band energies, 5 runs (10 atoms, 576 k-points, spin-polarised): from 22 s (bands at 96 k-points) to 36 s (bands at 576 k-points) on 16 vCPUs (AMD EPYC), summing to 2.3 min.", "BoltzTraP2, band interpolation and Boltzmann transport, 3 runs (10 atoms, 12 bands): from 5 s (96 irreducible k-points) to 5 s (576 irreducible k-points) on 4 vCPUs (Intel Xeon), summing to 15 s.", "Together these used 38 vCPU-minutes."]}}